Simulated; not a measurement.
{"formula": "YBi3Se6", "space_group": "P2_1/m", "property": "relaxed structure and formation energy", "method": {"name": "r²SCAN+rVV10", "program": "dft"}, "notes": ["A learned potential took the relaxation's first steps, and DFT finished it. No distortion of lower symmetry was looked for, except any that an order of spins or orbitals brings, so the crystal may be unstable against one.", "The values with spin–orbit coupling rest on a further run, with no atom moved. All the others leave it out. In our tests on four compounds of Pb, formation energies lay 0.12 eV per atom below measured enthalpies on average without the coupling, and 0.03 below with it.", "The hull is built from a list of measured and predicted phases of these elements, in the same method. Most of those were relaxed by a learned potential and then loosely by DFT, which in a few left the potential's cell as it was.", "In our tests the cohesive energies of 22 transition metals missed by 0.4 eV per atom on average, and a compound carries its elements' errors in proportion.", "Without spin–orbit coupling, which lowers free atoms of Tl, Pb, Bi and Po, the cohesive energy is too high.", "A label such as Bi1 counts that element's sites, in the structure's order.", "The formation energy is relative to hcp Y (ferromagnetic in r²SCAN+rVV10, unlike the real metal; the moments lower that metal by about 40 meV per Y atom), rhombohedral Bi and trigonal Se.", "Our list of phases has no other structure of this formula, so none was compared.", "Without spin–orbit coupling, the gap in r²SCAN+rVV10 of a compound of Pb, Bi or Po can be far wider than the real one, as it is in PbTe and Bi₂Te₃.", "With spin–orbit coupling a gap in r²SCAN+rVV10 is usually too narrow, so it needn't be nearer the real one than the gap without."], "caution": "Some of these results are doubtful; see the notes after them.", "structure": {"cell": {"a": 12.107, "b": 4.078, "c": 11.996, "beta": 107.11}, "sites": [["Y", "2e", 0.187, 0.25, 0.0378], ["Bi", "2e", 0.337, 0.25, 0.4323], ["Bi", "2e", 0.5937, 0.25, 0.1497], ["Bi", "2e", 0.9767, 0.25, 0.6933], ["Se", "2e", 0.1198, 0.25, 0.4736], ["Se", "2e", 0.2459, 0.25, 0.8067], ["Se", "2e", 0.5828, 0.25, 0.404], ["Se", "2e", 0.6165, 0.25, 0.9263], ["Se", "2e", 0.7799, 0.25, 0.7656], ["Se", "2e", 0.9641, 0.25, 0.1033]], "relaxed_in": "r²SCAN+rVV10", "before_relaxation": {"source": "a calculated one from the Alexandria database", "space_group": "P2_1/m", "cell": {"a": 12.199, "b": 4.132, "c": 12.269, "beta": 107.57}, "sites": [["Y", "2e", 0.1879, 0.25, 0.0375], ["Bi", "2e", 0.3368, 0.25, 0.4318], ["Bi", "2e", 0.5953, 0.25, 0.1507], ["Bi", "2e", 0.9736, 0.25, 0.7007], ["Se", "2e", 0.1164, 0.25, 0.4658], ["Se", "2e", 0.2429, 0.25, 0.8095], ["Se", "2e", 0.5838, 0.25, 0.4061], ["Se", "2e", 0.6149, 0.25, 0.9296], ["Se", "2e", 0.7744, 0.25, 0.7688], ["Se", "2e", 0.9653, 0.25, 0.0999]]}}, "values": {"formation_energy_eV_per_atom": -0.854, "energy_above_hull_meV_per_atom": 23, "cohesive_energy_eV_per_atom": 3.67, "band_gap_eV": 1.13, "gap_is_direct": false, "least_direct_gap_eV": 1.24, "density_g_per_cm3": 6.98, "volume_Å3_per_atom": 28.3, "magnetic_order": "none", "formation_energy_with_spin_orbit_eV_per_atom": -0.777, "band_gap_with_spin_orbit_eV": 0.47, "least_direct_gap_with_spin_orbit_eV": 0.68, "dimensions_of_bonding": 3, "is_polar": false, "nearest_neighbours_Å": {"Bi–Se": 2.76, "Y–Se": 2.92}, "neighbours": {"Y": "8 Se at 2.92 to 3.07 Å", "Bi1 and Bi2": "6 Se at 2.76 to 3.18 Å", "Bi3": "7 Se (6 at 2.76 to 3.14 and 1 at 3.55 Å)", "Se1": "4 Bi (1 at 2.82, 2 at 2.86 and 1 at 3.55 Å)", "Se2": "3 Bi (2 at 2.76 and 1 at 3.14 Å) and 1 Y at 3.06 Å", "Se3": "4 Bi (2 at 2.80 and 2 at 3.09 Å)", "Se4": "3 Bi (1 at 2.77 and 2 at 3.18 Å), 2 Y at 3.07 Å and 1 Se at 3.14 Å", "Se5": "3 Bi (1 at 2.76 and 2 at 3.13 Å), 2 Y at 3.05 Å and 1 Se at 3.14 Å", "Se6": "3 Y (2 at 2.92 and 1 at 3.03 Å) and 2 Bi at 3.10 Å"}, "lowest_mixture_of_other_formulas": [{"formula": "Bi2Se3", "space_group": "R-3m", "share_of_atoms": 0.75, "formation_energy_eV_per_atom": -0.439, "structure_is_from": "the Materials Project"}, {"formula": "Y2Se3", "space_group": "Fddd", "share_of_atoms": 0.25, "formation_energy_eV_per_atom": -2.192, "structure_is_from": "the Materials Project"}], "energy_above_that_mixture_meV_per_atom": 23}, "notes_on_the_results": {"notes": ["Through its 8 Se, Y shares faces with 2 Y and 1 Bi, edges with 2 Y and 6 Bi, and corners with 6 Bi. Through its 6 Se, Bi1 shares edges with 1 Y and 6 Bi, and corners with 2 Y and 4 Bi (Bi–Se–Bi 115 to 145°). Through its 6 Se, Bi2 shares edges with 3 Y and 4 Bi, and corners with 2 Y and 5 Bi (Bi–Se–Bi 115 to 132°). Through its 7 Se, Bi3 shares a face with 1 Y, edges with 2 Y and 6 Bi, and corners with 2 Y and 3 Bi.", "No moments survive from a start with parallel spins.", "The band gap is indirect, from the zone-boundary point k = (0, 0, 0.5) to the zone-boundary point k = (0.5, 0, 0). The least direct gap lies at a point near k = (0.03, 0, −0.42). Here k is in the reciprocal axes of the conventional cell.", "Its band edges weren't searched for again with spin–orbit coupling, so its gap with that may be too wide."], "on_the_method": {"known_error": "On compounds with a large volume per atom in our tests, it missed measured formation enthalpies by 0.06 eV per atom and volumes by 1.7% on average. Its competing phases and elements may have used any of our builds. Put on one zero, their energies agreed within 0.13 meV per atom in nine of ten, but about one magnetic run in fifty ended in another state."}}, "run_times": {"relaxation_and_ground_state": ["The learned potential PET-MAD, first guess at the structure, which DFT may not use (20 atoms): 14 s on 4 vCPUs (AMD EPYC).", "r²SCAN+rVV10 single point, 2 runs (20 atoms): 12 s (18 k-points, spin-polarised) and 15 s (72 k-points) on 16 vCPUs (AMD EPYC).", "r²SCAN+rVV10 single point (20 atoms, 15 k-points): 12 s on 4 vCPUs (AMD EPYC).", "r²SCAN+rVV10 relaxation (20 atoms, 18 k-points, 10 steps): 22 s on 16 vCPUs (AMD EPYC).", "r²SCAN+rVV10 single point with band energies, 3 runs (20 atoms, 18 k-points): from 13 s (bands at 22 k-points) to 27 s (bands at 67 k-points) on 16 vCPUs (AMD EPYC), summing to 56 s.", "r²SCAN+rVV10+SOC single point with band energies (20 atoms, 15 k-points, bands at 14 k-points): 28 s on 16 vCPUs (AMD EPYC).", "Together these used 37 vCPU-minutes."]}}